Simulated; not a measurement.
{"step": "Al(CH3)2(Cp)* → Al(CH3)2* + (Cp)*", "abbreviations": {"Cp": "cyclopentadienyl, C5H5"}, "face": "NiAl(110)", "about": "Part of a network of reactions for the thermal atomic layer deposition of NiAl on itself. The slab was cut from the crystal at rev-vdW-DF2's lattice (a = 2.881 Å), and is 6.2 Å thick, with its lowest 50% of atoms held and Al and Ni outermost. In rev-vdW-DF2 it had the lowest surface energy of 8 endings of 5 low-index faces that aren't polar, each in its smallest cell, at chemical potentials midway between those of the film's equilibria with its two neighbouring solids. In rev-vdW-DF2's tests of this slab with Cl, CO and an adatom, a finer k-mesh than the energies' moved an energy of adsorption by up to 0.02 eV (1.2%), a wider cell (where the site was the same) by 0.01 eV (1.1%), and more held layers by 0.04 eV (2.9%), where the percentages are of those energies' mean size.", "method": "Plane-wave PAW DFT in our DFT code. rev-vdW-DF2 made the structures and vibrations, from starts that learned potentials proposed, and r²SCAN+rVV10, optB88-vdW and RPBE are single points on those structures. optB88-vdW is close kin to rev-vdW-DF2, so their agreement shows little, and RPBE has no dispersion, so it binds large fragments too weakly. A star marks what is adsorbed. Each fragment is alone in its cell on a clean face, where a film that grows is crowded and rough. Energies are electronic, with no zero-point energy unless they say so. The slab is Al32Ni32, with its lowest 32 atoms held, in a cell of 0.94 nm² by 22.5 Å, with a dipole correction. Its k-mesh is 2×2 shifted for structures and 3×3 for energies, which are extrapolated from a Gaussian smearing of 0.2 eV. Each energy had a search for lower electronic states. rev-vdW-DF2's also tested for a magnet, and the other methods have spin only where it found one. Wavenumbers are with the slab held still, so by the reduced mass the stretch of a bond to one of its atoms is too low, by up to about half where that atom is much the lighter. Reactants and products are each at their lowest found, and apart, from runs that aren't among those timed here. Free molecules and solids were relaxed in rev-vdW-DF2 too, in cells and meshes of their own, and each method has one cutoff for them and the slab. Atoms count as bonded within 1.22 times the sum of their covalent radii plus 0.1 Å, and hollows of different stacking aren't told apart.", "search": "The learned potential PET-MAD began 32 scans, and refined the lowest, which it also tried at 24 other places. Another learned potential climbed from 32 copies of the lowest tops. DFT tried 3 of the lowest paths, and a lower one may exist. Moves between sites and conformers are taken to be faster than the step. One calculator jumped between all these structures, which is the likely cause of any warning on its trajectory's energy.", "known_errors": ["Against 15 barriers of small molecules on Ru, Rh, Ir and NiAl, derived from measurements (three are those of functionals that match molecular beams, one of them RPBE), the mean absolute error was 0.41 eV (46% of the mean size) in rev-vdW-DF2, 0.50 (55%) in r²SCAN+rVV10, 0.35 (39%) in optB88-vdW and 0.16 (18%) in RPBE. On average rev-vdW-DF2 put the 7 from the gas 0.56 eV (77%) too low, the 5 splittings on the surface 0.29 eV (31%) too low and the 3 recombinations 0.28 eV (22%) too high. In rev-vdW-DF2, 29 differences between them of over 0.2 eV (0.87 on average) were 58% off, and 86% had the right sign. So rev-vdW-DF2 missed our pass mark (0.2 eV and 25%, with differences under 50% off and 85% right in sign). RPBE met it. Trends between faces are barely tested. No measured case had a halogen, a precursor or a large ligand, or was on Mo or a silicide.", "In all 26 whole reactions that were checked against tabulated enthalpies (of metal halides, carbonyls and RuO₄), all four methods put the way from the gaseous precursor to the film too far uphill, by a mean 1.6 to 1.9 eV a molecule (47% to 57% of the mean size). Their spread doesn't show this error, and how it's shared among the steps is unknown.", "A random 162 steps were searched again on PET-MAD alone, about three times as hard and from another seed. In rev-vdW-DF2 its top was over 0.1 eV lower (about 14% of a typical barrier) in 24, and that much higher in 11. Only 10 of the lower ones were converged saddles that lead to the products, and those were at most 0.5 eV lower.", "As a test of the program alone, VASP made r²SCAN+rVV10 single points on the same structures for 1099 steps of smaller fragments without spin. Its barriers differed from our DFT code's by a mean 0.004 eV (0.6% of their mean size), and by at most 0.03."], "outcome": "In DFT a rough band between a minimum of the reactants and one of the products showed no saddle above both, so the top is the highest minimum on it.", "top_above_the_reactants_eV": {"rev-vdW-DF2": 0.05, "r²SCAN+rVV10": 0.1, "optB88-vdW": 0.01, "RPBE": 0.0, "range": "0.10 eV, of values near zero (0.09 eV without RPBE)"}, "top_above_the_free_molecule_eV": {"rev-vdW-DF2": -1.21, "r²SCAN+rVV10": -1.54, "optB88-vdW": -1.1, "RPBE": 0.47, "range": "2.01 eV, 186% of their mean size (0.44 eV without RPBE)", "signs": "differ, but only by RPBE's"}, "reaction_energy_eV": {"rev-vdW-DF2": -0.19, "r²SCAN+rVV10": -0.17, "optB88-vdW": -0.19, "RPBE": -0.37, "range": "0.20 eV, 87% of their mean size (0.02 eV without RPBE)", "signs": "agree"}, "rates": {"about": "By transition-state theory, at kT/h over the highest in free energy of the top and the two sides, with no tunnelling, diffusion or count of equivalent paths. Where two fragments meet, a constant is per site, and is to be multiplied by both coverages. The adsorbate's atoms vibrate harmonically on a rigid slab, with imaginary modes and those under 50 cm⁻¹ raised to that, which understates the entropy of what is loosely bound.", "°C": [200, 300, 400], "forward": "In every method its free energy only falls, so it's at the theory's ceiling of kT/h, about 1e13 per s.", "backward": {"rev-vdW-DF2_zero_point_change_to_the_top_eV": 0.0, "rev-vdW-DF2_prefactor_over_the_top_at_300_°C_per_s": "5.3e+12", "log10_rate_constant_per_s": {"rev-vdW-DF2": [9.5, 10.0, 10.3], "r²SCAN+rVV10": [9.8, 10.1, 10.4], "optB88-vdW": [9.5, 10.0, 10.3], "RPBE": [7.6, 8.3, 8.9], "range": [2.2, 1.8, 1.5], "range_without_RPBE": [0.3, 0.1, 0.1]}}, "from_the_gas": {"about": "Of an ideal gas that is trapped at every collision, and then either leaves or takes this step, on 15 sites a nm².", "collisions_per_site_and_s_at_10_Pa": [7300.0, 6600.0, 6100.0], "log10_chance_per_collision": {"rev-vdW-DF2": [0.0, 0.0, 0.0], "r²SCAN+rVV10": [0.0, 0.0, 0.0], "optB88-vdW": [0.0, 0.0, 0.0], "RPBE": [-11.5, -10.5, -9.7], "range": [11.5, 10.5, 9.7], "range_without_RPBE": [0.0, 0.0, 0.0]}}}, "in_rev-vdW-DF2": {"apart": {"Al(CH3)2(Cp)*": "Al to 2 Al and 2 Ni; C to 1 Ni (×2); C to 1 Al; C to 1 Al and 1 Ni (×2)", "Al(CH3)2*": "Al to 2 Al and 2 Ni", "(Cp)*": "C to 1 Ni (×2); C to 1 Al; C to 1 Al and 1 Ni (×2)"}, "along_the_path": {"before": {"eV_against_the_top_on_the_structures_mesh": -0.07, "parting_Al1–C12_Å": 2.35, "bonded": "Al to 2 Al and 2 Ni; C to 1 Ni (×2); C to 1 Al; C to 1 Al and 1 Ni (×2)"}, "top": {"eV_against_the_top_on_the_structures_mesh": 0.0, "parting_Al1–C12_Å": 3.15, "bonded": "Al to 1 Ni; C to 1 Ni (×2); C to 1 Al; C to 1 Al and 1 Ni (×2)"}, "after": {"eV_against_the_top_on_the_structures_mesh": 0.0, "parting_Al1–C12_Å": 3.15, "bonded": "Al to 1 Ni; C to 1 Ni (×2); C to 1 Al; C to 1 Al and 1 Ni (×2)"}}, "at_the_top": {"bonds_to_the_slab_Å": {"Al1–Ni(s)": [2.35], "C10–Ni(s)": [2.15], "C12–Al(s)": [2.15], "C14–Ni(s)": [2.13], "C16–Ni(s)": [2.17], "C16–Al(s)": [2.47], "C18–Ni(s)": [2.19], "C18–Al(s)": [2.47]}, "own_bonds_Å": {"Al1–C2": 1.99, "Al1–C6": 1.99, "C10–C12": 1.47, "C12–C14": 1.47, "C14–C16": 1.43, "C10–C18": 1.43, "C16–C18": 1.49}, "bader_charge_e": -0.43, "bader_charges_e": {"Al1": 2.04, "C2": -0.72, "C6": -0.7, "C10": -0.13, "C12": -0.45, "C14": -0.13, "C16": -0.25, "C18": -0.25}, "work_function_eV": {"clean": 4.89, "with_it": 4.2}, "d_band_centre_of_the_bonded_atoms_when_clean_eV": -1.53, "largest_move_of_a_slab_atom_Å": 0.24, "wavenumbers_cm-1": "37 52 58 88 107 125 129 137 144 161 165 206 239 282 295 531 545 549 556 583 619 634 704 712 742 759 762 772 872 879 922 947 969 1031 1035 1158 1166 1215 1255 1267 1331 1344 1387 1391 1394 1399 2900 2909 2966 2979 2994 3005 3007 3056 3068 3091 3106", "structure_Å": "Al1 0.00 0.00 2.16; C2 0.06 1.66 3.26; H3 0.90 2.31 2.99; H4 -0.86 2.26 3.13; H5 0.14 1.41 4.33; C6 -0.13 -1.61 3.31; H7 -0.05 -2.58 2.80; H8 -1.13 -1.59 3.78; H9 0.59 -1.59 4.14; C10 3.15 -1.85 2.03; H11 2.37 -2.48 2.46; C12 3.13 -0.39 2.11; H13 2.48 0.12 2.83; C14 4.52 0.06 2.01; H15 4.86 1.01 2.42; C16 5.38 -1.09 1.89; H17 6.39 -1.11 2.31; C18 4.51 -2.29 1.91; H19 4.86 -3.24 2.32; Ni(s) 0.09 -0.06 -0.18; Ni(s) 3.44 -2.54 0.02; Al(s) 2.54 -0.02 0.08; Ni(s) 5.24 -0.02 0.00; Al(s) 5.97 -2.45 -0.07"}}, "notes": ["In RPBE the reactant lies above the free molecule at this structure, so that method's rates here mean little.", "No barrier was sought between the gas and its adsorbed state."], "doubts": ["Some of these results are doubtful; see the notes after them."], "notes_on_the_results": {"doubts": ["Al(CH3)2(Cp)* has a ring that lies on the slab, and holds its Al by only one carbon, so it's well on the way to splitting."]}, "run_times": ["a search for a fragment's poses with the learned potential PET-MAD (83 atoms): 296 s on 16 vCPUs (AMD EPYC).", "a search for a step's saddles with the learned potential PET-MAD (83 atoms): 702 s on 16 vCPUs (AMD EPYC).", "rev-vdW-DF2 search for a saddle and its ends in our DFT code, with the learned potential PET-MAD choosing the steps, 2 runs (83 atoms): 83 to 578 s each on 16 vCPUs (AMD EPYC).", "rev-vdW-DF2 relaxation of a slab in our DFT code (64 atoms): 23 s on 16 vCPUs (AMD EPYC).", "rev-vdW-DF2 single point on a slab in our DFT code, with a search for lower electronic states, 3 runs (64 to 83 atoms): 11 to 180 s each on 16 vCPUs (AMD EPYC).", "r²SCAN+rVV10 single point on a slab in our DFT code, with a search for lower electronic states, 2 runs (64 to 83 atoms): 71 to 100 s each on 16 vCPUs (AMD EPYC).", "optB88-vdW single point on a slab in our DFT code, with a search for lower electronic states, 2 runs (64 to 83 atoms): 18 to 29 s each on 16 vCPUs (AMD EPYC).", "RPBE single point on a slab in our DFT code, with a search for lower electronic states, 2 runs (64 to 83 atoms): 17 to 20 s each on 16 vCPUs (AMD EPYC).", "searches for saddles and their ends with a learned potential, and not DFT (83 atoms): 26 s on one shared H100.", "rev-vdW-DF2 force constants of an adsorbate by finite differences in our DFT code, 4 runs (83 atoms): 201 to 255 s each on 16 vCPUs (AMD EPYC)."]}